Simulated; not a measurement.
{"formula": "ScAl2", "space_group": "Fd-3m", "property": "relaxed structure and ground state", "method": {"name": "BLYP", "program": "dft", "in_general": "The crystal is relaxed with density functional theory in a plane-wave PAW code, using BLYP, a GGA functional, with spin. DFT starts from a learned potential's guess (PET-MAD or PET-OMat) where that lies near the starting structure, and from the starting structure too where the guess goes far. A few collinear magnetic orders are tried wherever a moment survives, and the relaxation keeps the starting symmetry unless such an order lowers it. All this is at 0 K, for perfectly ordered crystals, without zero-point energy, spin–orbit coupling, a Hubbard U or long-range dispersion forces."}, "structure": {"origin_choice": 2, "cell": {"a": 7.649}, "sites": [["Sc", "8a", 0.125, 0.125, 0.125], ["Al", "16d", 0.5, 0.5, 0.5]], "relaxed_in": "BLYP", "starting_structure": "a calculated one from the Materials Project", "before_relaxation": {"space_group": "Fd-3m", "origin_choice": 2, "cell": {"a": 7.555}, "sites": [["Sc", "8a", 0.125, 0.125, 0.125], ["Al", "16d", 0.5, 0.5, 0.5]]}}, "values": {"volume_Å3_per_atom": 18.65, "density_g_per_cm3": 2.94, "formation_energy_eV_per_atom": -0.49, "band_gap_eV": 0.0, "magnetic_order": "none"}, "notes_on_the_results": {"notes": ["Relaxed ScAl₂: space group Fd-3m, 6 atoms in the primitive cell, 18.65 Å³ per atom, 2.94 g/cm³", "Neighbours: Sc has 12 Al at 3.17 Å and 4 Sc at 3.31 Å. Al has 6 Al at 2.70 Å and 6 Sc at 3.17 Å [icosahedron].", "Formation energy: −0.490 eV per atom, from hcp Sc (space group P6_3/mmc) and fcc Al (space group Fm-3m).", "Magnetism: no moments. No lower state came from starting with parallel or opposed spins.", "Band gap (BLYP): none, so it is a metal. The density of states at the Fermi level, averaged over about 0.1 eV, is 0.66 per eV per atom."]}, "run_times": {"this_calculation": ["BLYP single point, 12 runs: from 3 s (6 atoms, 7×7×7 k-mesh, light settings) to 10 s (12 atoms, 216 k-points, spin-polarised, light settings) on 4 vCPUs, summing to 67 s.", "BLYP relaxation (6 atoms, 7×7×7 k-mesh, 5 steps): 6 s on 4 vCPUs (Intel Xeon).", "BLYP single point with band energies (6 atoms, 432 k-points, bands at 72 k-points): 5 s on 4 vCPUs (AMD EPYC).", "Together these used 5.2 vCPU-minutes."]}}